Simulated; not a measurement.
{"formula": "RbAgPu2Cl8", "space_group": "P2/m", "property": "effective masses", "method": {"name": "r²SCAN+rVV10 without spin–orbit coupling or phonons, as the bare bands' conductivity masses, averaged over each edge's carriers at 300 K", "program": "The DFT code and BoltzTraP2 26.3.1"}, "notes": ["A carrier's mass is the harmonic mean over directions.", "The distance to the next band is the least at one k-point, among the states within 0.1 eV of the edge.", "The moments are held in their order, which a real crystal may have lost at 300 K. Another order, even of nearly the same energy, can halve or double a heavy mass.", "Values are capped at 50 mₑ. A heavier mass is only rough, and the interpolation's noise can make it far too light.", "In reality an actinide's 5f bands are much changed by spin–orbit coupling and by correlation, which are left out, so the figures for any edge that is made of them are only a rough guide.", "Coordinates of k are in the reciprocal axes of the conventional cell.", "The remaining notes are on the crystal's structure and ground state.", "A partly filled 5f shell has several states in r²SCAN, and a calculation can end in one that is up to 0.1 eV per atom above the lowest, with another gap and another ranking of the magnetic orders.", "r²SCAN puts the filled 5f levels of plutonium too high and the empty ones too low, so the real gap may be much wider than r²SCAN's, as it was by 1.5 to 2 eV in our tests of three dioxides.", "With spin–orbit coupling a gap in r²SCAN+rVV10 is usually too narrow, so it needn't be nearer the real one than the gap without.", "r²SCAN+rVV10 can choose the wrong magnetic order, or give one to a crystal that really has none."], "caution": "Some of these results are doubtful; see the notes after them.", "values": {"electron_mass_mₑ": 47, "electron_masses_by_direction_mₑ": {"along b": 32, "along a": 36, "normal to the ab plane": "over 50"}, "electron_density_of_states_mass_mₑ": 17, "effective_density_of_conduction_states_at_300_K_per_cm3": 1.7e+21, "conduction_bottom_at": "zone-boundary point k = (0.5, 0, 0)", "distance_to_the_next_conduction_band_of_its_spin_eV": 0.16, "hole_mass_mₑ": "over 50", "hole_masses_by_direction_mₑ": {"at 22° from [101]": "over 50", "at 18° from [10−1]": "over 50", "along b": "over 50"}, "hole_density_of_states_mass_mₑ": 32, "effective_density_of_valence_states_at_300_K_per_cm3": 4.6e+21, "valence_top_at": "Γ", "distance_to_the_next_valence_band_of_its_spin_eV": 0.08}, "structure": {"cell": {"a": 6.715, "b": 8.653, "c": 6.223, "beta": 95.37}, "sites": [["Rb", "1a", 0, 0, 0], ["Ag", "1b", 0, 0.5, 0], ["Pu", "2l", 0.5, 0.2588, 0.5], ["Cl", "2m", 0.2744, 0, 0.599], ["Cl", "2n", 0.2702, 0.5, 0.6295], ["Cl", "4o", 0.2688, 0.2836, 0.1297]], "relaxed_in": "r²SCAN+rVV10", "starting_structure": "a calculated one from the Alexandria database"}, "ground_state": {"method": "r²SCAN+rVV10", "program": "dft", "energy_above_hull_meV_per_atom": 99, "magnetic_order": "antiferromagnetic"}, "notes_on_the_results": {"notes": ["Electrons, whose edge lies at the zone-boundary point k = (0.5, 0, 0): 31.6 mₑ along b, 35.9 along a and 260 normal to the ab plane, with a harmonic mean of 47.4. Their density-of-states mass, with all bands and valleys, is 16.7 mₑ. At the edge's own wavevector, the next band of its spin lies 0.21 eV higher. Among the states within 0.1 eV of the edge, that vertical distance falls to about 0.16 eV.", "The valence band comes within 0.02 eV of its top at the zone-boundary point k = (0.5, 0, 0) too.", "Holes, whose edge lies at Γ: 1000 mₑ at 22° from [101], 2400 at 18° from [10−1] and 17000 along b, with a harmonic mean of 2100. Their band comes within 0.02 eV of that edge at the zone-boundary point k = (0.5, 0, 0), where the gap counts as direct. Their density-of-states mass, with all bands and valleys, is 32.1 mₑ. At the edge's own wavevector, the next band of its spin lies 0.11 eV lower. Among the states within 0.1 eV of the edge, that vertical distance falls to about 0.08 eV.", "HSE06 puts a band edge in another valley, so the masses may differ from these.", "The gap of these bands, 1.08 eV, is well under HSE06's, 3.42, so their edges may be other states than the real ones, or have other shapes.", "The remaining notes are on the crystal's structure and ground state.", "The ground state's moments on plutonium are the spins alone, without the orbital moments that spin–orbit coupling brings. The real moments on plutonium, and their order, may be quite different, or they may vanish."], "on_the_method": {"known_error": "We have no test on magnets or on bands as narrow as its electrons' and holes', whose masses depend strongly on the functional, and whose real carriers often hop as small polarons."}}, "run_times": {"this_property": ["r²SCAN+rVV10 single point with band energies, 4 runs (12 atoms, 108 k-points, spin-polarised): from 1.9 min (bands at 48 k-points) to 6.0 min (bands at 320 k-points) on 16 vCPUs (Intel Xeon), summing to 14 min.", "BoltzTraP2, band interpolation and Boltzmann transport (12 atoms, 12 bands, 48 irreducible k-points): 3 s on 4 vCPUs (AMD EPYC).", "Together these used 3.7 vCPU-hours."]}}